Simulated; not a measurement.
{"formula": "Cu(CO)(HSO4)", "space_group": "P2_1/c", "property": "effective masses", "method": {"name": "r²SCAN+rVV10 without spin–orbit coupling or phonons, as the bare bands' conductivity masses, averaged over each edge's carriers at 300 K", "program": "The DFT code and BoltzTraP2 26.3.1"}, "notes": ["A carrier's mass is the harmonic mean over directions.", "The distance to the next band is the least at one k-point, among the states within 0.1 eV of the edge.", "Values are capped at 50 mₑ. A heavier mass is only rough, and the interpolation's noise can make it far too light.", "Coordinates of k are in the reciprocal axes of the conventional cell.", "The remaining notes are on the crystal's structure and ground state.", "r²SCAN binds monovalent Cu in oxides too weakly against divalent Cu and the metal, by about 0.1 eV for each Cu atom in our test against measurement. So it makes Cu₂O unstable against CuO and Cu, though the real one is stable.", "r²SCAN+rVV10 puts Cu's and Ag's filled d levels too high, so such a compound's gap is typically 0.8 to 1.5 eV too narrow, and can close."], "caution": "Some of these results are doubtful; see the notes after them.", "values": {"electron_mass_mₑ": 4.3, "electron_masses_by_direction_mₑ": {"at 19° from the normal to the ab plane": 3.1, "at 19° from a": 4.8, "along b": 6.4}, "electron_density_of_states_mass_mₑ": 4.1, "effective_density_of_conduction_states_at_300_K_per_cm3": 2.1e+20, "conduction_bottom_at": "zone-boundary point k = (0.5, 0, 0)", "distance_to_the_next_conduction_band_eV": 0.0, "hole_mass_mₑ": 6.9, "hole_masses_by_direction_mₑ": {"along a": 4.2, "along b": 5.1, "normal to the ab plane": "over 50"}, "hole_density_of_states_mass_mₑ": 9.6, "effective_density_of_valence_states_at_300_K_per_cm3": 7.5e+20, "valence_top_at": "zone-boundary point k = (0.5, 0.5, 0)", "distance_to_the_next_valence_band_eV": 0.0}, "structure": {"cell": {"a": 8.06, "b": 4.781, "c": 11.845, "beta": 96.59}, "sites": [["Cu", "4e", 0.2489, 0.2447, 0.4588], ["H", "4e", 0.3898, 0.6425, 0.2937], ["C", "4e", 0.084, 0.0642, 0.3803], ["S", "4e", 0.3794, 0.747, 0.1184], ["O", "4e", 0.0175, 0.0722, 0.6659], ["O", "4e", 0.2482, 0.608, 0.5464], ["O", "4e", 0.3278, 0.7216, 0.7403], ["O", "4e", 0.3889, 0.0507, 0.5929], ["O", "4e", 0.4553, 0.1186, 0.88]], "relaxed_in": "r²SCAN+rVV10", "starting_structure": "a calculated one from the Open Quantum Materials Database"}, "ground_state": {"method": "r²SCAN+rVV10", "program": "dft", "energy_above_hull_meV_per_atom": 146, "magnetic_order": "none"}, "notes_on_the_results": {"notes": ["Holes, whose edge lies at the zone-boundary point k = (0.5, 0.5, 0): 4.15 mₑ along a, 5.13 along b and over 830 normal to the ab plane, with a harmonic mean of 6.87. Their density-of-states mass, with all bands and valleys, is 9.61 mₑ. Two bands meet at the edge, to within 5 meV."], "on_the_method": {"known_error": "We have no test on bands as narrow as its electrons' and holes', whose masses depend strongly on the functional, and whose real carriers often hop as small polarons."}}, "run_times": {"this_property": ["r²SCAN+rVV10 single point with band energies, 7 runs (36 atoms, 24 k-points): from 7 s (bands at 1 k-point) to 45 s (bands at 320 k-points) on 16 vCPUs (AMD EPYC), summing to 3.0 min.", "BoltzTraP2, band interpolation and Boltzmann transport (36 atoms, 18 bands, 418 irreducible k-points): 19 s on 4 vCPUs (AMD EPYC).", "Together these used 50 vCPU-minutes."]}}